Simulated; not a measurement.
{"title": "Diffusion of Mg through Ti₂AlC, by Al vacancies", "series": ["Guests in Ti₂AlC, on the Al site", "Mg in conducting carbides, on a metal's site"], "method": "Plane-wave PAW DFT in our DFT code, in a neutral periodic cell of the ideal crystal, of fixed size, at 0 K, with no zero-point energy or spin–orbit coupling. The learned potential PET-OMat-S 1.0 proposed starting structures, and gives none of the values. r²SCAN relaxed them with quicker settings: a 2×2×2 k-mesh, a smearing of 0.2 eV, coarser grids, larger cores for a host's late metals, and plane waves that fade out around 390 eV. r²SCAN's energies are single points at those structures, on a 6×6×5 mesh (interpolated from a coarser one) with that cutoff at 390 eV and a search for lower electronic and magnetic states, and are extrapolated from a smearing of 0.1 eV to none. PBEsol, RPBE and optB86b-vdW gave single points on the coarse mesh, with spin only where r²SCAN has moments and with those structures stretched to each one's own lattice, and take r²SCAN's correction for the mesh.", "search": "The potential found 8 forms and tried 35 paths between them. r²SCAN then made 4 relaxations, screened the saddles that could matter by single points, and made 5 climbing-image elastic bands, from bent starts. No saddle's vibrations were calculated. The search allows one vacancy, within 6.1 Å of the guest, and at most one host atom on a wrong site, so it leaves out clusters of vacancies. This is diffusion through the perfect lattice, while in a real film grain boundaries are often much faster.", "definitions": "The migration barrier is the highest saddle of the lowest path found on which the guest can travel without end, over the defect's lowest form. The pair has to travel as a whole, so the vacancy must also get round the guest, or leave it and come back. A binding energy is positive where the two attract. The activation energies are the highest saddle over the lone guest on its site, with and without the cost of making the vacancy, and hold at low temperature while few guests are paired. But where a vacancy costs less than the binding energy, most guests on these sites are paired in equilibrium, so the one with equilibrium vacancies counts from the pair, and equals the migration barrier. Clusters aren't allowed for. A guest that prefers another sort of site has to pay that difference too. A removed host atom joins its own pure element (hexagonal close-packed Ti; face-centred cubic Al; diamond), so energies for different sites aren't for one equilibrium. A relaxation volume is by how much the defect would swell the crystal at a fixed shape (which the bulk modulus also assumes), and directions are on the conventional cell's three axes.", "known_errors": "Against measurements, the main method's activation energies with equilibrium vacancies, taken at a pure element's chemical potential or midway between the two and not at these records' narrower limits, were 51% off on average (2.25 eV, and at worst 101% too high, for Mo in MoSi₂) for 10 cases in TiC, ZrC, NbC, NiAl, MoSi₂, TiSi₂, CoSi₂ and TiN, and 9 were too high. That misses our mark for the values. The other functionals erred alike. The cell's size and the search's limits explain a part. The rest, which wasn't tested, is probably that real samples are off stoichiometry, and diffuse by clusters of defects or along boundaries. So diffusion in a real film may be many decades faster. The barrier wasn't checked apart from the other terms. In tests, a final mesh 1.6 times as dense moved 9 barriers by 0.01 eV on average (0.4% of their size, and 0.03 eV at most), and 21 vacancies' formation energies by 0.03 eV on average (1.4% of their size, and 0.13 eV at most). Cells of twice the size moved 14 barriers by 0.09 eV on average (3.0% of their size, and 0.39 eV at most), and 12 vacancies' formation energies by 0.07 eV on average (2.3% of their size, and 0.29 eV at most). VASP in our DFT code's place moved 7 barriers by 0.01 eV on average (0.3% of their size, and 0.02 eV at most), and 4 vacancies' formation energies by 0.01 eV on average (0.3% of their size, and 0.02 eV at most). The search can miss a lower path or form. Of 53 routes that a test searched again, twice as hard and with other potentials, 4 ended with a saddle or a resting form over 0.1 eV lower, and 2 with one that much higher, by up to 23% of the barrier. Binding energies are less sure in proportion. The denser mesh moved 7 of them by 0.03 eV on average (9% of their size, and 0.06 eV at most), and the larger cells moved 10 by 0.04 eV (10%, and 0.14 eV at most).", "host": {"name": "Ti₂AlC", "structure": "layered MAX phase", "space_group": "P6_3/mmc (194)", "r²SCAN lattice constants, Å": [3.055, 3.055, 13.717], "r²SCAN bulk modulus, GPa": 147, "supercell": "128 sites, at least 12.22 Å from their images", "formation energy, eV per atom": {"r²SCAN": -0.83, "PBEsol": -0.77, "RPBE": -0.74, "optB86b-vdW": -0.77}, "r²SCAN mean Bader charges, e": {"Ti": 1.45, "Al": -0.82, "C": -2.07}}, "values": {"migration barrier, eV": {"r²SCAN": 0.88, "PBEsol": 0.84, "RPBE": 0.8, "optB86b-vdW": 0.8}, "vacancy's formation energy, eV": {"against pure Al": {"r²SCAN": 3.05, "PBEsol": 3.01, "RPBE": 2.76, "optB86b-vdW": 3.0}}, "activation energy with equilibrium vacancies, eV": {"against pure Al": {"r²SCAN": 3.92, "PBEsol": 3.83, "RPBE": 3.55, "optB86b-vdW": 3.79}}, "binding energy of the lowest pair, eV": {"r²SCAN": 0.01, "PBEsol": 0.02, "RPBE": 0.02, "optB86b-vdW": 0.02}, "activation energy at a fixed concentration of vacancies, eV": {"r²SCAN": 0.87, "PBEsol": 0.82, "RPBE": 0.79, "optB86b-vdW": 0.79}, "r²SCAN binding energy of a pair 5.29 Å apart, eV": 0.01, "the path's highest hop that moves the guest": {"in which": "the guest moves 3.08 Å", "its top over the lowest pair, eV": {"r²SCAN": 0.8, "PBEsol": 0.75, "RPBE": 0.75, "optB86b-vdW": 0.74}}, "directions": "That barrier is for travel within the (0 0 1) plane or any equivalent. No way in all three dimensions was established. A vacancy that goes further than 6.1 Å from the guest wasn't tried, and might open more directions at that barrier.", "agreement": "r²SCAN, PBEsol, RPBE and optB86b-vdW put the migration barrier from 0.80 to 0.88 eV, a spread of 9% of r²SCAN's value."}, "rates": {"about": "Each is log₁₀ of a rate in s⁻¹, as ν exp(−E/kT) with that functional's energy. ν is 3.9 THz, the frequency in a sine-shaped well of the limiting hop's r²SCAN height, length and mass. That leaves out the entropy and the number of equivalent hops, which can add two or more decades, and an error of 0.1 eV is 0.75 decades at 400 °C.", "one pair's passages over the highest saddle": {"100 °C": {"r²SCAN": 0.7, "PBEsol": 1.3, "RPBE": 1.8, "optB86b-vdW": 1.7}, "400 °C": {"r²SCAN": 6.0, "PBEsol": 6.3, "RPBE": 6.6, "optB86b-vdW": 6.6}, "800 °C": {"r²SCAN": 8.5, "PBEsol": 8.7, "RPBE": 8.8, "optB86b-vdW": 8.8}}}, "the lowest form, in r²SCAN": {"form": "The guest is on a site of Al, 0.0 Å from its centre. Empty site: Al (5.3 Å from the guest).", "guest's nearest atoms' distances, Å": {"Ti": [2.93, 2.93, 2.93, 2.93, 2.93, 2.93], "Al": [3.04, 3.04, 3.05, 3.05, 3.06, 3.06]}, "guest's moment, μB": 0.0, "relaxation volume, Å³": 5.2, "atoms around the guest (x y z from it, Å)": "Ti 0.00 1.78 -2.33; Ti 1.55 -0.89 2.32; Ti 0.00 1.78 2.33; Ti -1.55 -0.89 2.32; Ti 1.55 -0.89 -2.32; Ti -1.55 -0.89 -2.32; Al -1.50 2.65 0.00; Al 1.50 2.65 0.00; Al -1.57 -2.61 0.00; Al 1.57 -2.61 0.00; Al 3.06 -0.02 0.00; Al -3.06 -0.02 0.00"}, "the highest saddle, in r²SCAN": {"on a hop in which": "an atom of Al moves 3.16 Å", "that atom's nearest atoms' distances, Å": {"Al": [2.58, 2.97], "Ti": [2.68, 2.69, 3.05, 3.05, 3.06, 3.07]}, "guest's nearest atoms' distances, Å": {"Ti": [2.92, 2.92, 2.92, 2.92, 2.93, 2.93], "Al": [2.98, 3.04, 3.06, 3.07, 3.15]}, "guest's moment, μB": 0.0, "relaxation volume, Å³": 7.3, "atoms around the guest (x y z from it, Å)": "Ti 0.03 1.76 -2.33; Ti 0.03 1.76 2.33; Ti -1.52 -0.90 -2.33; Ti -1.52 -0.90 2.33; Ti 1.57 -0.89 -2.32; Ti 1.56 -0.89 2.32; Al -1.45 2.60 0.00; Al -3.04 -0.03 0.00; Al 1.53 2.65 0.00; Al -1.47 -2.70 0.00; Al 3.15 0.04 0.00"}, "path": {"about": "Energies here are r²SCAN's with the quicker settings, over form A, which is the lowest with the final ones. These hops can be repeated without end, and each round advances the guest by 2.65 Å along [1 -1 0] on average.", "forms": {"A": {"energy, eV": 0.0, "form": "The guest is on a site of Al, 0.0 Å from its centre. Empty site: Al (5.3 Å from the guest)."}, "B": {"energy, eV": 0.02, "form": "The guest is on a site of Al, 0.02 Å from its centre. Empty site: Al (3.1 Å from the guest)."}}, "hops": [{"from": "A", "to": "B", "in which": "an atom of Al moves 3.16 Å", "top, eV": 0.85}, {"from": "B", "to": "B", "in which": "an atom of Al moves 3.14 Å", "top, eV": 0.76}, {"from": "B", "to": "B", "in which": "the guest moves 3.08 Å", "top, eV": 0.84}, {"from": "B", "to": "A", "in which": "an atom of Al moves 3.16 Å", "top, eV": 0.85}]}, "run_times": ["r²SCAN relaxation of the perfect supercell, in our DFT code (128 atoms): 74 s on 16 vCPUs (AMD EPYC).", "r²SCAN single points at the full cutoff, on the fine mesh with a search for lower electronic states, and on the coarse mesh, in our DFT code, 2 runs (127 to 128 atoms): 352 to 357 s each on 32 vCPUs (AMD EPYC).", "single points in PBEsol, RPBE, optB86b-vdW, in our DFT code, 2 runs (127 to 128 atoms): 167 to 175 s each on 8 vCPUs (AMD EPYC).", "relaxations of a reference crystal or molecule in each functional, in our DFT code, 10 runs (1 to 8 atoms): 4 to 49 s each on 8 vCPUs (AMD EPYC, Intel Xeon).", "a search for forms and paths with the learned potential PET-OMat-S 1.0, which only proposes structures (127 atoms): 369 s on 8 vCPUs (AMD EPYC).", "a stretch of the search for the lowest path, which is many r²SCAN relaxations and elastic bands, in our DFT code (127 atoms): 75 s on one H100.", "r²SCAN single points at the full cutoff, on the fine mesh with a search for lower electronic states, and on the coarse mesh, in our DFT code, 8 runs (127 to 128 atoms): 34 to 126 s each on one H100.", "single points in PBEsol, RPBE, optB86b-vdW, in our DFT code, 2 runs (127 to 128 atoms): 12 to 112 s each on one H100.", "a search for single sites' forms with the learned potential PET-OMat-S 1.0, which only proposes structures, 2 runs (127 to 128 atoms): 89 to 171 s each on 4 vCPUs (AMD EPYC, Intel Xeon).", "r²SCAN relaxations of one site, in our DFT code, 2 runs (127 to 128 atoms): 98 to 130 s each on 8 vCPUs (AMD EPYC, AMD EPYC 9755)."]}